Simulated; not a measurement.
{"formula": "La4GeS3", "space_group": "I4/mmm", "property": "electric field gradients and quadrupole couplings", "method": {"name": "r²SCAN+rVV10", "program": "dft", "known_error": "In our tests on 74 crystals, 83 quadrupole couplings of various elements lay typically 10% from the measured ones, and within 25% four times in five, though small ones can be far off."}, "notes": ["The gradients are for atoms at rest. Vzz is the tensor's principal value of largest size. A coupling is the size of eQVzz/h, for the isotope's tabulated quadrupole moment Q (Stone, IAEA, INDC(NDS)-0833, 2021). A site's number counts its element's sites in the structure's order."], "caution": "Some of these results are doubtful; see the notes after them.", "structure": {"cell": {"a": 5.969, "c": 11.965}, "sites": [["La", "4c", 0, 0.5, 0], ["La", "4e", 0, 0, 0.2512], ["Ge", "2a", 0, 0, 0], ["S", "2b", 0, 0, 0.5], ["S", "4d", 0, 0.5, 0.25]], "relaxed_in": "r²SCAN+rVV10", "starting_structure": "a calculated one, made by putting other elements into a structure from the Materials Project or the Crystallography Open Database and relaxing it with the learned potential PET-OMat"}, "values": {"sites": {"La1": {"Vzz_1e21_V_per_m2": -10.9, "asymmetry": 0.02, "Vzz_axis": "at right angles to c (towards a neighbouring Ge)", "isotope": "139La", "quadrupole_coupling_size_MHz": 54.3, "highest_NQR_line_MHz": 11.6}, "La2": {"Vzz_1e21_V_per_m2": -5.93, "asymmetry": 0.0, "Vzz_axis": "along c (along its bonds to Ge and S)", "isotope": "139La", "quadrupole_coupling_size_MHz": 29.5, "highest_NQR_line_MHz": 6.33}, "Ge": {"Vzz_1e21_V_per_m2": -2.28, "asymmetry": 0.0, "isotope": "73Ge", "quadrupole_coupling_size_MHz": 10.8, "highest_NQR_line_MHz": 1.8}, "S1": {"Vzz_1e21_V_per_m2": 0.81, "asymmetry": 0.0, "isotope": "33S", "quadrupole_coupling_size_MHz": 1.36, "highest_NQR_line_MHz": 0.679}, "S2": {"Vzz_1e21_V_per_m2": -0.45, "asymmetry": 0.0, "isotope": "33S", "quadrupole_coupling_size_MHz": 0.752, "highest_NQR_line_MHz": 0.376}}}, "ground_state": {"method": "r²SCAN+rVV10", "program": "dft", "energy_above_hull_meV_per_atom": 0, "magnetic_order": "none"}, "notes_on_the_results": {"notes": ["At Ge, S1 and S2, a coarser mesh of k-points may change the gradient by up to a quarter, or by 0.04 × 10²¹ V/m² where it is small.", "The remaining notes are on the crystal's structure and ground state.", "Learned potentials relaxed some other structures of this formula and put them higher, and DFT didn't calculate them, so one may still be lower."]}, "run_times": {"this_property": ["r²SCAN+rVV10 single point with electric field gradients, 2 runs (8 atoms): 11 s (864 k-points) and 15 s (2,025 k-points) on 16 vCPUs (AMD EPYC)."]}}